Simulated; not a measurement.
{"formula": "FeSe2", "space_group": "Pnnm", "property": "point defect", "of": {"defect": "S on Se's site"}, "method": {"name": "HSE06 supercell at one k-point, with the atoms held where r²SCAN left them after a search in PBEsol, and corrected for its size", "program": "VASP 6.6.1, with our DFT code for the band gap and the permittivities, our DFT code for the step to the valence-band top, and pydefect 0.10.1 for the correction", "known_error": "This sort of defect wasn't checked systematically, but donors' levels deeper than 0.1 eV were 0.3 eV from measured ones on average, and anion vacancies' 0.5 eV. Any check of this hybrid's levels against measurement, here or in the notes, used r²SCAN's step from the supercell's highest filled level to the valence-band top. None was repeated with the hybrid's own step, which is used here. That step is calculated in our DFT code, and is taken to be the same in VASP."}, "notes": ["Charges from +2 to −2 were calculated, in a supercell of 48 atoms whose images lie 9.6 Å apart. There, at one mean-value k-point, away from Γ, VASP relaxed 15 defect structures with PBEsol, and then, with r²SCAN, the best at each charge that the defect held. A relaxation stops, often at its first step in the second functional, once it is predicted to gain under 4 meV more in the first or 8 meV in the second, and that gain is counted. One that runs out of steps may have up to 50 meV left. The size correction (after Kumagai and Oba) uses a static permittivity of 18 to 27 by axis.", "An electron that might trap itself beside it wasn't sought. Only the nearest neighbours are listed, so longer bonds may be left out."], "caution": "Some of these results are doubtful; see the notes after them.", "values": {"host_band_gap_eV": 1.59, "stable_charges": [1, 0], "transition_levels": [{"charges": "+1/0", "above_valence_band_eV": 0.28, "below_conduction_band_eV": 1.31}]}, "structure": {"cell": {"a": 4.783, "b": 5.759, "c": 3.583}, "sites": [["Fe", "2a", 0, 0, 0], ["Se", "4g", 0.2133, 0.3697, 0]], "relaxed_in": "r²SCAN", "starting_structure": "a measured one from the Crystallography Open Database"}, "ground_state": {"method": "r²SCAN", "program": "our DFT code", "energy_above_hull_meV_per_atom": null, "magnetic_order": "none"}, "notes_on_the_results": {"notes": ["VASP then ran HSE06 on two of the defect's structures and on the perfect cell, with the atoms held. Those are the states that were stable in r²SCAN or might become so, and the hybrid hasn't tested any other charge. The valence-band top is the perfect cell's highest level, moved by HSE06's own step from its k-point to the true top, and the gap of 1.6 eV is HSE06's by our DFT code. The step from the perfect cell's highest filled level to the valence-band top is 0.41 eV, by two HSE06 runs in our DFT code on r²SCAN's structures: the perfect supercell at its one k-point, and the crystal's own cell on a k-mesh. Having only one k-point shifts that level, usually downwards through the exact exchange, and counting the step from it cancels that error.", "As the Fermi level rises through the gap, the defect's charge goes from +1 to 0. (+1/0) lies 0.28 eV above the valence-band top and 1.31 eV below the conduction-band bottom. No negative state was found to be stable in the gap.", "Counting from the valence-band top, the study from r²SCAN's energies, in the same gap, has (+1/0) at 0.33 eV.", "At a charge of 0, it has 3 Fe at 2.30 Å and 1 Se at 2.52 Å, where Se had 3 Fe at 2.37 Å and 1 Se at 2.53 Å. At a charge of +1, with one unpaired electron and 71% of the atoms' spin on one Fe, it has 3 Fe at 2.24 to 2.30 Å and 1 Se at 2.49 Å, where Se had 3 Fe at 2.37 Å and 1 Se at 2.53 Å.", "At a charge of 0, HSE06 leaves a force of 1.1 eV/Å, net of any in the perfect cell, on an atom, so that state might gain up to some tenths of an eV by relaxing.", "In the study in r²SCAN, the hole at a charge of +1 is centred on the host's Fe, and no opposite charge draws it to this S. So the perfect crystal may hold such a hole about as well, which wasn't tested in the same way, and the level (+1/0) may not be the defect's own. HSE06 may make the gap of a non-magnetic compound of Fe far too wide, as it does pyrite's by over 1 eV, so levels may lie nearer one edge or both than is given.", "The remaining notes are on the crystal's structure and ground state.", "At its size, the gap in r²SCAN is typically 20 to 40% too narrow, by our tests, and can be under half the real one."]}, "run_times": {"this_property": ["Our DFT code, r²SCAN single point (6 atoms, 90 k-points): 5 s on 4 vCPUs (AMD EPYC).", "Our DFT code, HSE06 single point with band energies (6 atoms, 192 k-points, bands at 8 k-points): 1.9 min on 16 vCPUs (AMD EPYC).", "Our DFT code, r²SCAN single point with band energies (6 atoms, 250 k-points, bands at 4 k-points): 8 s on 4 vCPUs (AMD EPYC).", "Our DFT code, r²SCAN DFPT Γ-point phonons, permittivity and Born charges with their ground state (6 atoms, 240 k-points, further k-points of its own for the field's response): 24 s on 16 vCPUs (AMD EPYC).", "pydefect, finite-size charge corrections, 15 runs: 2 to 3 s each on 4 vCPUs (AMD EPYC), summing to 31 s.", "Our DFT code, HSE06 single point of the perfect supercell for the step to the valence-band top (48 atoms, 1 k-point): 33 s on 16 vCPUs (Intel Xeon).", "Our DFT code, HSE06 single point with band edges for the step to the valence-band top (6 atoms, 210 k-points): 21 s on 16 vCPUs (Intel Xeon).", "Its runs, timed or not, include those on the perfect crystal, and the semilocal search for the defect's structures."]}}